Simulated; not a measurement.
{"material": "amorphous Ti₅₁Bi₄₉ oxide", "nominal_atomic_percent": {"Bi": 17.79, "O": 63.7, "Ti": 18.51}, "how_its_cells_were_made": "The learned potential PET-MAD-S 1.6 cooled 6 melts of about 101 atoms (starting temperature 3500 to 3800 K) at 77 to 83 K/ps, with its pressure corrected to DFT's, to 45% of their starting temperature, and then to 300 K in a few ps. VASP, in r²SCAN+rVV10 without spin, then relaxed each glass's atoms and volume at 0 K. Springs kept the hot anions from pairing. So fast a quench leaves more disorder than a real glass has, and the composition may really crystallise or unmix.", "cell": "Number 1 of 6. One cell's values scatter about the glass's.", "atoms_in_the_cell": {"Bi": 18, "O": 65, "Ti": 19}, "structure": {"method": "A learned potential's quench, last relaxed in r²SCAN+rVV10 by our DFT code.", "cubic_cell_side_angstrom": 11.294, "positions_angstrom": {"Bi": [[6.62, 2.64, 3.08], [4.61, 9.52, 0.62], [7.08, 8.34, 5.65], [1.51, 7.17, 5.2], [6.73, 6.87, 2.41], [10.27, 8.78, 7.53], [10.07, 4.48, 5.69], [1.24, 11.08, 5.89], [11.17, 4.57, 2.19], [2.2, 7.13, 1.66], [2.4, 2.84, 4.13], [0.93, 5.72, 8.54], [10.12, 7.37, 11.23], [9.89, 9.0, 3.52], [3.53, 1.5, 9.67], [7.11, 3.46, 7.16], [1.37, 10.59, 1.89], [8.64, 0.53, 5.94]], "O": [[3.25, 9.82, 5.39], [1.93, 4.11, 1.96], [7.98, 0.25, 1.16], [4.78, 8.03, 6.88], [10.26, 2.05, 10.08], [11.26, 3.0, 3.91], [5.49, 10.81, 5.56], [9.95, 6.42, 9.16], [3.91, 1.38, 4.89], [2.66, 6.25, 7.09], [7.93, 4.34, 9.34], [8.97, 8.92, 1.33], [2.96, 10.89, 10.37], [3.6, 2.39, 0.45], [5.03, 6.71, 3.78], [1.96, 0.23, 3.84], [4.47, 3.85, 2.9], [8.14, 3.05, 0.59], [0.54, 6.21, 0.74], [6.21, 9.88, 8.11], [8.61, 1.74, 3.69], [5.53, 1.07, 10.12], [8.74, 8.86, 9.81], [8.1, 10.27, 3.93], [7.02, 6.64, 10.01], [0.06, 6.47, 6.62], [8.98, 9.19, 5.94], [0.42, 5.93, 3.76], [4.89, 8.01, 9.69], [3.39, 5.36, 11.27], [11.03, 3.92, 7.49], [6.3, 2.44, 5.22], [2.34, 8.77, 0.29], [10.66, 10.9, 2.78], [0.89, 1.13, 8.59], [2.07, 7.48, 9.36], [8.37, 0.41, 9.83], [10.27, 11.02, 11.15], [6.77, 1.18, 7.54], [5.91, 4.82, 0.33], [8.88, 5.8, 0.64], [2.35, 3.85, 8.25], [0.36, 9.03, 5.72], [3.0, 9.32, 8.08], [4.1, 0.34, 7.6], [4.62, 2.91, 7.34], [10.64, 0.58, 5.15], [8.47, 5.36, 6.87], [6.68, 9.86, 10.63], [8.04, 7.35, 4.02], [5.51, 5.21, 6.27], [7.63, 7.66, 7.75], [6.83, 4.71, 3.76], [0.39, 9.88, 9.36], [9.94, 11.01, 7.72], [8.96, 2.68, 6.36], [3.54, 9.96, 2.55], [5.61, 0.35, 3.04], [6.27, 9.09, 2.2], [10.54, 1.97, 1.56], [3.34, 4.47, 5.28], [1.56, 2.21, 6.04], [0.9, 8.65, 2.59], [4.48, 5.68, 8.77], [4.83, 7.36, 0.83]], "Ti": [[1.08, 2.7, 7.66], [3.7, 7.43, 8.23], [10.61, 0.35, 9.34], [4.95, 6.18, 10.66], [8.59, 10.12, 11.21], [3.94, 4.63, 7.14], [4.01, 10.93, 4.06], [5.12, 5.06, 4.42], [8.3, 6.06, 8.56], [7.68, 4.61, 11.13], [10.34, 1.42, 3.4], [5.09, 1.34, 6.33], [7.07, 10.67, 2.54], [2.05, 9.38, 9.73], [9.33, 1.61, 0.27], [6.69, 0.17, 9.14], [6.78, 8.47, 9.32], [4.43, 9.88, 6.9], [3.6, 3.95, 1.19]]}}, "density": {"method": "The volume that VASP's r²SCAN+rVV10 gave after the learned potential's quench.", "known_error": "It was 4% from the measured density (root mean square) in 45 oxide glasses and dense films.", "g_per_cm3": 6.58}, "thermal_conductivity": {"method": "Calculated by the harmonic theory of Allen and Feldman, in r²SCAN+rVV10 without spin, by our plane-wave PAW DFT code. That relaxed the cell's atoms again at its volume, to 0.003 eV/Å, and found its force constants by perturbation theory, at 500 eV and Γ. They were interpolated to 4×4×4 wavevectors, with the long-ranged forces of the Born charges. A mode's diffusivity sums its couplings to the others by the heat flux, and we gave that sum's delta function a Gaussian's standard deviation of 0.99 meV, which is four spacings of the lower half of the modes. The modes have Bose–Einstein statistics, and the structure is frozen at every temperature. Anharmonicity, the long free paths of sound waves, any electrons' heat and a film's interfaces are left out.", "known_error": "It usually reads low, and it failed its check on films. For about 55 bulk oxide glasses at room temperature, it gave a median 0.8 of the measured value, and 0.65 to 1.1 for eight in ten. About a quarter of those were measured as diffusivities, which we multiplied by our own heat capacities. For 19 oxide and nitride films the median was 0.8 too, but that range was 0.5 to 1.6, and it predicted the changes between one laboratory's films no better than assuming none. In–Zn and In–Ga–Zn oxides read 0.45 to 0.75, and no oxide of Hf or Zr could be checked. Other temperatures are nearly unchecked, and the cold values can be much lower still, as Si₃N₄'s was at 100 K.", "at_300_k_w_per_m_k": 0.711, "along_x_y_and_z_at_300_k_w_per_m_k": [0.683, 0.767, 0.683], "by_temperature_w_per_m_k": {"100 K": 0.344, "150 K": 0.485, "200 K": 0.587, "250 K": 0.66, "300 K": 0.711, "400 K": 0.775, "500 K": 0.811, "600 K": 0.832}}, "dielectric_response": {"method": "Perturbation theory in r²SCAN+rVV10 by our DFT code, on a shifted 2×2×2 mesh, with the ions' part from the harmonic modes at Γ. One soft mode can dominate that part in a cell.", "known_error": "These weren't themselves checked against measurements. In 356 oxide cells both constants were a median 2% above those of a method in VASP, whose static constant erred by about 25% against measured oxides. That one was 1.6 to 1.8 times too high for five of nine films with much La or Zr, and only 0.4 to 0.6 of the four highest measured constants, those of Nb₂O₅, SrTa₂O₆, LaLuO₃ and a bismuth borate.", "electronic_dielectric_constant": 5.36, "static_dielectric_constant": 34.2, "mean_born_charges_e": {"Bi": 4.46, "O": -2.68, "Ti": 4.93}}, "run_times": ["r²SCAN+rVV10 relaxation, perturbation theory with a field and Allen–Feldman sums in our DFT code (102 atoms): 825 s on 16 vCPUs (AMD EPYC)."]}